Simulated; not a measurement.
{"formula": "Zn2InPN4", "space_group": "Pmn2_1", "property": "core-level binding energy in X-ray photoemission", "of": {"line": "P 2p3/2"}, "method": {"name": "HSE06 without the valence electrons' spin–orbit coupling, with a core electron taken out of one atom in a supercell of 64 atoms, and the valence electrons relaxed (ΔSCF)", "program": "dft", "known_error": "In our tests without moments, this calculation in HSE06 missed 25 measured lines of B to Ti by 0.45 eV on average, mostly on the low side."}, "notes": ["The hole leaves the supercell charged. The DFT code adds 0.42 eV for its periodic images, with the electrons' permittivity of 5.2 to 5.5 that it gives in r²SCAN.", "Counted from the valence band's top, an energy tells as much of that top as of the atom's charge, and a spectrum that is counted from the Fermi level would lie higher.", "The energies are the calculation's own, with no measured line to set their scale. In the supercell, the DFT code's search for a lower state of the electrons was off. Satellites, vibrations and surfaces are left out.", "The remaining notes are on the crystal's structure and ground state.", "The gap in r²SCAN is typically 20 to 30% too narrow, by our tests."], "structure": {"cell": {"a": 6.389, "b": 5.513, "c": 5.226}, "sites": [["Zn", "4b", 0.2477, 0.1694, 0], ["In", "2a", 0, 0.3476, 0.4986], ["P", "2a", 0, 0.6806, 0.0015], ["N", "2a", 0, 0.3912, 0.9101], ["N", "2a", 0, 0.6958, 0.3169], ["N", "4b", 0.2095, 0.8222, 0.8866]], "relaxed_in": "r²SCAN", "starting_structure": "a calculated one from the Alexandria database"}, "values": {"binding_energy_from_the_valence_band_top_eV": 130.27, "counted_from": "the valence band's top"}, "ground_state": {"method": "r²SCAN", "program": "dft", "energy_above_hull_meV_per_atom": 0, "magnetic_order": "none"}, "notes_on_the_results": {"notes": ["The same calculation in plain r²SCAN gives 132.73 eV. Part of that difference is the core's own, and alike in all of the element's crystals."]}, "run_times": {"this_property": ["HSE06 single point (16 atoms, 64 k-points): 31 s on 16 vCPUs (AMD EPYC).", "r²SCAN DFPT permittivity and Born charges with their ground state (16 atoms, 96 k-points, further k-points of its own for the field's response): 20 s on 16 vCPUs (AMD EPYC).", "pydefect, image-charge correction: 2 s on 4 vCPUs (Intel Xeon).", "HSE06 ΔSCF core-level binding energy from a ground state and a spin-polarised core-hole run (64 atoms, 16 k-points): 17 min on 32 vCPUs (AMD EPYC).", "r²SCAN single point (16 atoms, 64 k-points): 10 s on 4 vCPUs (AMD EPYC).", "r²SCAN ΔSCF core-level binding energy from a ground state and a spin-polarised core-hole run (64 atoms, 16 k-points): 77 s on 16 vCPUs (AMD EPYC).", "Together these used 9.6 vCPU-hours."]}}